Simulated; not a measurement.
{"fragment": "H", "formula": "H", "face": "Co(0001)", "about": "Part of a network of reactions for the thermal atomic layer deposition of Co on itself. The slab was cut from the crystal at rev-vdW-DF2's lattice (a = 2.478, c = 4.003 Å), and is 6.0 Å thick, with its lowest 50% of atoms held. It's a magnet in rev-vdW-DF2, with up to 1.7 μB on an atom, and the learned potentials that proposed its structures take no spin. In rev-vdW-DF2's tests of this slab with Cl, CO and an adatom, a finer k-mesh than the energies' moved an energy of adsorption by up to 0.02 eV (1.2%), a wider cell (where the site was the same) by 0.01 eV (0.7%), and more held layers by 0.02 eV (0.9%), where the percentages are of those energies' mean size. r²SCAN+rVV10 makes the clean slab a stronger magnet than rev-vdW-DF2 does (1.80 μB an atom against 1.67), and can stand apart on it: counted from CH₄ and H₂, it puts a C atom 0.67 eV higher, against at most 0.13 on the pure metals without spin.", "method": "Plane-wave PAW DFT. rev-vdW-DF2 made the structures and vibrations, from starts that learned potentials proposed, and r²SCAN+rVV10, optB88-vdW and RPBE are single points on those structures. optB88-vdW is close kin to rev-vdW-DF2, so their agreement shows little, and RPBE has no dispersion, so it binds large fragments too weakly. A star marks what is adsorbed. Each fragment is alone in its cell on a clean face, where a film that grows is crowded and rough. Energies are electronic, with no zero-point energy unless they say so. The slab is Co64, with its lowest 32 atoms held, in a cell of 0.85 nm² by 20 Å, with a dipole correction. Its k-mesh is 2×2 shifted for structures and 3×3 shifted for energies, which are extrapolated from a Gaussian smearing of 0.2 eV. Each energy had a search for lower electronic states. rev-vdW-DF2's also tested for a magnet, and the other methods have spin only where it found one. Free molecules and solids were relaxed in rev-vdW-DF2 too, in cells and meshes of their own, and each method has one cutoff for them and the slab. Atoms count as bonded within 1.22 times the sum of their covalent radii plus 0.1 Å, and hollows of different stacking aren't told apart. Wavenumbers are with the slab held still, so by the reduced mass the stretch of a bond to one of its atoms is too low, by up to about half where that atom is much the lighter.", "search": "The learned potential PET-MAD relaxed 32 starts, which were made by docking it at random sites. Another learned potential relaxed 48 more starts. DFT relaxed 3 of the proposed structures.", "known_errors": ["Against 9 binding energies of H, O and small molecules on Ru, Rh and Ir, derived from measurements, the mean absolute error was 0.33 eV (29% of the mean size) in rev-vdW-DF2, 0.49 (43%) in r²SCAN+rVV10, 0.33 (29%) in optB88-vdW and 0.29 (25%) in RPBE. In rev-vdW-DF2, all of them were too strong. RPBE's error is mostly that of NH₃ and two alkanes, which it binds too weakly or not at all. In rev-vdW-DF2, 7 differences between them of over 0.2 eV (0.61 on average) were 25% off, and 100% had the right sign. So rev-vdW-DF2 missed our pass mark (0.2 eV and 25%, with differences under 50% off and 85% right in sign). Trends between faces are barely tested. No measured case had a halogen, a precursor or a large ligand, or was on Mo or a compound.", "A random 75 early fragments were searched again, about three times as hard and from another seed. In rev-vdW-DF2 that found a state over 0.1 eV lower (3% of a mean formation energy) in 6 of them, by at most 0.8 eV. The larger ones among them had had about 50 to 65 starts on PET-MAD, where later ones have 112."], "formation_energy_eV": {"reaction": "0.5 H2(g) → H*", "rev-vdW-DF2": -0.55, "r²SCAN+rVV10": -0.64, "optB88-vdW": -0.5, "RPBE": -0.4, "range": "0.24 eV, 46% of their mean size (0.14 eV without RPBE)", "signs": "agree"}, "in_rev-vdW-DF2": {"bonded": "H to 3 Co", "bonds_to_the_slab_Å": {"H1–Co(s)": [1.74, 1.74, 1.74]}, "bader_charge_e": -0.3, "work_function_eV": {"clean": 5.21, "with_it": 5.2}, "d_band_centre_of_the_bonded_atoms_when_clean_eV": -1.39, "moment_of_the_cell_μB": {"clean": 106.89, "with_it": 106.57}, "largest_move_of_a_slab_atom_Å": 0.03, "wavenumbers_cm-1": "855 873 1123", "poses_and_their_eV_above_it_on_the_structures_mesh": [["H to 3 Co", 0.0], ["H to 3 Co", 0.03]], "structure_Å": "H1 0.00 0.00 1.00; Co(s) -1.25 0.72 0.02; Co(s) 0.00 -1.44 0.03; Co(s) 1.24 0.72 0.03"}, "run_times": ["a search for a fragment's poses with the learned potential PET-MAD (65 atoms): 47 s on 16 vCPUs (AMD EPYC).", "relaxations with a learned potential, and not DFT (65 atoms): 7 s on one shared H100.", "rev-vdW-DF2 relaxation of a slab, 4 runs (64 to 65 atoms): 82 to 147 s each on 16 vCPUs (AMD EPYC, Intel Xeon).", "rev-vdW-DF2 single point on a slab, with a search for lower electronic states, 3 runs (64 to 65 atoms): 163 to 356 s each on 16 vCPUs (AMD EPYC, Intel Xeon).", "r²SCAN+rVV10 single point on a slab, with a search for lower electronic states, 2 runs (64 to 65 atoms): 243 to 273 s each on 16 vCPUs (AMD EPYC).", "optB88-vdW single point on a slab, with a search for lower electronic states, 2 runs (64 to 65 atoms): 120 to 147 s each on 16 vCPUs (AMD EPYC).", "RPBE single point on a slab, with a search for lower electronic states, 2 runs (64 to 65 atoms): 274 to 286 s each on 16 vCPUs (Intel Xeon).", "rev-vdW-DF2 force constants of an adsorbate by finite differences in the DFT code (65 atoms): 96 s on 16 vCPUs (AMD EPYC)."]}